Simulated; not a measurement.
{"formula": "Sm3MgAlS7", "space_group": "P6_3", "property": "relaxed structure and formation energy", "method": {"name": "r²SCAN", "program": "our DFT code", "known_error": "On compounds of trivalent lanthanides with 4f in the core in our tests, it missed measured volumes by 1.5% and five formation enthalpies by 0.1 eV per atom on average. Its competing phases and elements may have used any of our builds. Put on one zero, their energies agreed within 0.13 meV per atom in nine of ten, but about one magnetic run in fifty ended in another state."}, "notes": ["A learned potential took the relaxation's first steps, and DFT finished it. No distortion of lower symmetry was looked for, except any that an order of spins or orbitals brings, so the crystal may be unstable against one.", "The hull is built from a list of measured and predicted phases of these elements, in the same method. Most of those were relaxed by a learned potential and then loosely by DFT, which in a few left the potential's cell as it was.", "A label such as S1 counts that element's sites, in the structure's order.", "Our list of phases has no other structure of this formula, so none was compared.", "Sm is calculated as trivalent, with its 4f electrons held in the core, so their moment and levels are left out. Its PAW file is pslibrary's, regenerated with an added f projector that was set by agreement with VASP.", "Holding 4f in the core leaves false steps in formation energy from one lanthanide to the next. The energy above the hull mostly cancels these steps. A frozen 4f shell overstates the lanthanides' contraction. In our r²SCAN tests against measured cells, insulators' volumes were typically 2% too large with Pr or Nd and 1 to 2% too small with Dy to Tm, against 0.5% too large with Y, La or Lu. Sm's empty 4f level may really lie below the conduction band, and narrow the gap.", "The gap in r²SCAN is usually too narrow, unless a real 4f level lies inside it."], "values": {"formation_energy_eV_per_atom": -2.06, "energy_above_hull_meV_per_atom": 2, "band_gap_eV": 2.91, "gap_is_direct": false, "least_direct_gap_eV": 3.18, "density_g_per_cm3": 4.63, "volume_Å3_per_atom": 21.71, "magnetic_order_without_4f_moments": "none", "dimensions_of_bonding": 3, "is_polar": true, "nearest_neighbours_Å": {"Al–S": 2.23, "Mg–S": 2.54, "Sm–S": 2.8}, "neighbours": {"Sm": "7 S at 2.80 to 3.04 Å [1 more S at 3.78 Å]", "Mg": "6 S (3 at 2.54 and 3 at 2.61 Å) [MgS₆ octahedron, angles 86 to 92°]", "Al": "4 S (1 at 2.23 and 3 at 2.25 Å) [AlS₄ tetrahedron, angles 104 to 114°]", "S1": "1 Al at 2.23 Å and 3 Sm at 2.82 Å", "S2": "1 Al at 2.25 Å and 3 Sm (1 at 2.80, 1 at 2.89 and 1 at 3.04 Å)", "S3": "2 Mg at 2.54 and 2.61 Å and 3 Sm (1 at 2.86, 1 at 2.87 and 1 at 2.94 Å)"}, "shortest_distances_of_other_pairs_Å": {"Mg–Mg": 3.09, "Sm–Mg": 3.45, "Sm–Al": 3.6}, "lowest_mixture_of_other_formulas": [{"formula": "Sm3AlS6", "space_group": "Cmc2_1", "share_of_atoms": 0.833, "formation_energy_eV_per_atom": -2.139, "structure_is_from": "Alexandria"}, {"formula": "MgS", "space_group": "Fm-3m", "share_of_atoms": 0.167, "formation_energy_eV_per_atom": -1.677, "structure_is_from": "the Materials Project"}], "energy_above_that_mixture_meV_per_atom": 2}, "structure": {"cell": {"a": 9.863, "c": 6.184}, "sites": [["Sm", "6c", 0.1512, 0.3794, 0], ["Mg", "2a", 0, 0, 0.3191], ["Al", "2b", "1/3", "2/3", 0.4223], ["S", "2b", "1/3", "2/3", 0.7833], ["S", "6c", 0.0956, 0.5739, 0.2715], ["S", "6c", 0.1003, 0.24, 0.5791]], "relaxed_in": "r²SCAN", "before_relaxation": {"source": "a guess, made by putting other elements into another crystal's structure, and relaxing or resizing it with learned potentials", "space_group": "P6_3", "cell": {"a": 9.903, "c": 6.168}, "sites": [["Sm", "6c", 0.1497, 0.3794, 0], ["Mg", "2a", 0, 0, 0.3183], ["Al", "2b", "1/3", "2/3", 0.421], ["S", "2b", "1/3", "2/3", 0.7835], ["S", "6c", 0.0959, 0.5759, 0.2689], ["S", "6c", 0.0996, 0.241, 0.5772]]}}, "notes_on_the_results": {"notes": ["Through its 7 S, Sm shares a face with 1 Mg, edges with 4 Sm, 1 Mg and 1 Al, and corners with 6 Sm, 1 Mg and 2 Al. Through its 6 S, Mg shares faces with 3 Sm and 2 Mg, edges with 3 Sm, and corners with 3 Sm. Through its 4 S, Al shares edges with 3 Sm, and corners with 6 Sm.", "The formation energy is relative to rhombohedral Sm, hcp Mg, fcc Al and orthorhombic S₈.", "The relaxed crystal is itself among the listed phases, one built by analogy with a form of La₃MgAlS₇.", "No moments survive from a start with parallel spins.", "The band gap is indirect, from Γ to a point near k = (0.31, 0.34, 0.43). The least direct gap lies at Γ. Here k is in the reciprocal axes of the conventional cell."]}, "run_times": {"relaxation_and_ground_state": ["The learned potential PET-OMat, first guess at the structure, which DFT may not use (24 atoms): 12 s on 4 vCPUs (AMD EPYC).", "Our DFT code, r²SCAN single point (24 atoms, 36 k-points, spin-polarised): 59 s on 4 vCPUs (Intel Xeon).", "Our DFT code, r²SCAN single point (24 atoms, 96 k-points): 16 s on 16 vCPUs (Intel Xeon).", "Our DFT code, r²SCAN relaxation (24 atoms, 36 k-points, 6 steps): 16 s on 16 vCPUs (Intel Xeon).", "Our DFT code, r²SCAN single point with band energies, 3 runs (24 atoms, 36 k-points): from 17 s (bands at 24 k-points) to 31 s (bands at 53 k-points) on 16 vCPUs (Intel Xeon), summing to 65 s.", "Together these used 31 vCPU-minutes."]}}